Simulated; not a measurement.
{"defect": "a dangling bond on Ga, backed by three N", "passivant": "Mg in place of the Ga", "place": "0.8 Å into the GaN from interface 1, the Ga face, (0001), of GaN under Al₂SiO₅", "stack": "Al₂SiO₅ on GaN(0001)", "series": ["one dangling bond's passivants (at H165, a dangling bond on Ga, backed by three N) in a stack of Al₂SiO₅ on GaN(0001), by the passivant"], "model": "The clean cell has 275 atoms and is 11.5 × 11.5 Å in the plane. It repeats 13 Å of GaN and 11 Å of amorphous Al₂SiO₅, with no vacuum. The cell is a periodic stack of 13 Å of GaN(0001), at its own r²SCAN lattice in the plane, and 11 Å of amorphous Al₂SiO₅, of about 2.8 g/cm³. The channel's two faces have 14 Ga–O, 7 N–Al, 5 N–Si, 3 N–H and 1 Ga–H bonds. The film has just enough oxygen to close every shell. The learned potentials NEP89 and PET-MAD melted the film and cooled it over about 110 ps, with restraints that kept the faces' chosen bonds, the layers and a small dipole, and kept it from crystallising. It was chosen from several such quenches for a clean gap and a weak field in the channel, in r²SCAN. r²SCAN made and undid 12 defects in it, to let it settle, and relaxed its atoms and its period. A real interface has many local structures, and this is only one model.", "method": "Plane-wave PAW DFT in our DFT code, with waves that fade out about a cutoff of 510 eV and end at 561, the one k-point (¼, ¼, ¼) and 0.01 eV of Gaussian smearing. The meta-GGA r²SCAN and the screened hybrid HSE06 each relaxed all the atoms, at a fixed lattice. The learned potential PET-MAD, which knows no charge, relaxed 12 starts of the bare defect and 17 with the passivant, and proposed their forms. Rough neutral single points, and then the relaxed states' orbitals, suggested which charges could be stable with the Fermi level between about -0.8 and 4.8 eV on HSE06's scale below. No charge past ±4 was tried, nor past ±2 in a cell that differs from the clean one only by an O atom or an added H. r²SCAN relaxed the likeliest forms, and any that were built by rule, with the charge +1, 0 or −1 when bare and +2, +1 or 0 with the passivant. HSE06 relaxed the lowest of them, and further starts. Each charge's lowest state was then solved again with a free spin and a search for lower electronic states. A charge counts only if it stays at the defect, and its periodic images are removed by this study's own solution of Komsa and Pasquarello's model for layered dielectrics. The single points are only of the charges that HSE06 holds. So small a cell can't show a shallow level. A layer's band edges are calculated apart, in the same functional on a k-mesh, and lined up by the potential at its inner atoms. They are the bulk material's, and lack a thin layer's confinement, though a monolayer's are those of the lone sheet. A crystal's have r²SCAN's shift from spin–orbit coupling, which nothing else has, and a glass's lie in the tails of its bands. No energy has vibrations or temperature.", "known_errors": "Against 10 measured activation energies of H₂'s reaction with dangling bonds and of the H's loss, with zero-point terms, HSE06 was 0.35 eV off on average (16% of their size). That missed our marks, but beat predicting no change between like cases. The others' mean misses were: HISS 0.36 eV (17%), r²SCAN 0.39 eV (18%). At the Si and Ge of a channel, its barriers counted from H₂ in the gas were on average 0.33 eV too low (21%), and its energies to free an H atom 0.48 eV too high (18%). Some of the measured barriers count from H₂ dissolved in the oxide, which could move that first error by 0.1 eV (6%) either way. Those are all in Si, SiGe, SiC or SiO₂, and no other material's, passivant's or step's energy was checked. r²SCAN's anharmonic X–H stretches were on average 2.6% from 12 measured ones, some of them on free surfaces. That failed our check, as it did no better between like cases than predicting no change. Against 10 measured levels of dangling bonds at Si and SiC under SiO₂, HSE06 was 0.58 eV off on average (28% of the gap). That failed our check, as it did no better between like cases than predicting no change. On Si its +1/0 levels were on average 0.31 eV too low (28%), and its 0/−1 levels 0.13 eV too high (12%). On SiC those of a C adatom over a second-layer C, which may not be the measured centre, were 2.01 eV too high (62%). On the hollow site, which was tried afterwards, its +1/0 level was 0.43 eV too low (13%), and its 0/−1 level 0.92 eV too high (28%). Against 46 measured levels of main-group defects in bulk crystals, placed in the middle of such stacks' channels, HSE06 gave a value for 43, and was 0.13 eV off on average (7% of the gap). That missed our marks, but beat predicting no change between like cases. Against 24 measured levels of transition metals placed likewise, HSE06 was 0.18 eV off on average (13% of the gap). That passed our check. Against 9 measured levels in insulators, which are less surely assigned, HSE06 gave a value for 7, and was 0.54 eV off on average (8% of the insulator's calculated gap), mostly too low. That missed our marks, but beat predicting no change between like cases. Against 36 measured valence offsets at insulators, HSE06 was 0.73 eV off on average (36% of their size), mostly too low. That missed our marks, but beat predicting no change between like cases. HSE06's isotropic hyperfine couplings were a median of 22% from 9 measured ones. That missed our marks, but beat predicting no change between like cases. A 4×4 k-mesh moved r²SCAN's formation energies of seven defects by up to 0.03 eV (about 1%) in a stack on Si that is 12 Å wide, and a Si vacancy's by 0.18 eV (about 5%) in one of 11 Å. The search for forms had one round unless the method says two, and it can miss a lower one, above all in a glass. After one round, a harder search put some charge over 0.1 eV lower in r²SCAN in 18 of 70 random defects, by 0.55 eV on average (19% of those formation energies) and up to 1.3. After two, a third round did so in 8 of 50 others, by 0.47 eV on average (23% of those formation energies) and up to 1.0. A state with fewer than two unpaired electrons had our DFT code's light search for lower electronic states, and its standard one lowered none of 180 such states. In 139 defects, VASP's r²SCAN levels on the same structures differed by 0.02 eV on average (0.8% of the first layer's HSE06 gap). In 73 cases drawn at random, a wider search from another seed found a passivated form over 0.1 eV lower in r²SCAN for 21, by up to 3.44 eV (74% of its binding energy). In 69 cases, VASP's r²SCAN binding energy on the same structures differed by 0.03 eV on average (0.5%).", "notes": ["Bare: At a level outside the gap of GaN, one of the two charges would in time give its carrier to those bands. It stays at the defect here, since this thin cell's gap is wider or its own atoms hold it.", "With the passivant: Other charges were tried only in r²SCAN, which gave none that HSE06 took up. This cell can't show a shallow level."], "conventions": "Edges, levels and orbitals count from each functional's own valence edge of GaN, where that layer comes nearest to the bare defect. A built-in field makes that edge vary with depth, which moves any energy that changes the charge. A binding energy is what it takes to remove the passivant, and a reaction energy is negative where passivation gives energy off. A solid element has its r²SCAN structure, a dense k-mesh, and no spin unless it's Cr, Mn, Fe, Co or Ni. A hybrid's energy for a metal is a doubtful zero, as the program often warned there of an unstable state, and its search lowered Co and Ni by 0.1 to 0.3 eV an atom. An energy at an edge or at mid-gap has the Fermi level there in GaN, and each defect in its lowest held charge. Atoms keep their numbers in the clean stack, added ones follow those, and z runs across the layers. Each near atom is at its periodic image nearest the defect, so a bond may cross the cell's edge. An IAO charge is an atom's charge in our DFT code's intrinsic atomic orbitals.", "band_edges_eV": {"HSE06": {"GaN": {"valence": 0.0, "conduction": 3.21}, "amorphous Al₂SiO₅": {"valence": -0.78, "conduction": 4.93}}, "HISS": {"GaN": {"valence": 0.0, "conduction": 4.06}, "amorphous Al₂SiO₅": {"valence": -1.03, "conduction": 5.73}}, "TASK": {"GaN": {"valence": 0.0, "conduction": 3.11}, "amorphous Al₂SiO₅": {"valence": -0.62, "conduction": 5.9}}, "r²SCAN": {"GaN": {"valence": 0.0, "conduction": 2.36}, "amorphous Al₂SiO₅": {"valence": -0.51, "conduction": 4.11}}, "G₀W₀ from HSE06, in the bulk crystal, on HSE06's scale, with no like correction to the defect's levels": {"known_error": "G₀W₀'s edges aren't shown to be better than the hybrids'. It has no vertex terms or vibrations, its gap of Si is 1.41 eV, or 26% over the 1.12 measured at room temperature, and a start from r²SCAN made seven crystals' gaps 6 to 15% narrower.", "GaN": {"valence": -0.8, "conduction": 3.11}}}, "reaction_energy_at_mid-gap_eV": {"exchanging atoms with hcp Mg and α-Ga": {"HSE06": -0.75, "HISS": -0.85, "r²SCAN": -1.03}}, "effect on the gap of GaN": {"bare, it has a deep level in the gap; with the passivant, it is neutral across the gap": ["HSE06", "HISS", "r²SCAN"]}, "lowest_held_charges_as_the_Fermi_level_rises_through_that_gap": {"bare": {"HSE06": ["+1", "0"], "HISS": ["+1", "0"], "TASK": ["+1", "0"], "r²SCAN": ["+1", "0"]}, "passivated": {"HSE06": ["0"], "HISS": ["0"], "r²SCAN": ["0"]}}, "charge_transition_levels_eV": {"bare": {"+1/0": {"HSE06": 2.92, "HISS": 3.4, "TASK": 2.41, "r²SCAN": 2.23}, "0/−1": {"HSE06": 3.53, "HISS": 4.13, "TASK": 3.28, "r²SCAN": 2.9}}, "passivated": "No deep level was found."}, "agreement_of_the_functionals": {"all_give_the_reaction_with_the_elements_one_sign": true, "all_give_one_effect_on_the_gap": true}, "bare_at_mid-gap_in_HSE06": [{"charge": "+1", "net_spin_moment_mu_B": 0, "atoms": [{"atom": "Ga150", "bonds_angstrom": {"N132": 1.87, "N135": 1.879, "N134": 1.885}, "bond_angles_degrees": [117.0, 117.3, 118.8], "iao_charge": 0.95, "iao_charge_in_the_clean_stack": 0.69}], "largest_move_of_a_host_atom_angstrom": {"within 5 Å": 0.34, "beyond": 0.14}, "included_correction_for_periodic_images_eV": 0.12}], "passivated_in_HSE06": [{"charge": "0", "net_spin_moment_mu_B": 0, "atoms": [{"atom": "Mg276", "bonds_angstrom": {"N132": 2.001, "N135": 2.008, "N134": 2.027}, "bond_angles_degrees": [109.8, 110.5, 111.7], "iao_charge": 1.63}], "new_bonds_angstrom": {"N132–Mg276": 2.0, "N134–Mg276": 2.03, "N135–Mg276": 2.01}, "largest_move_of_a_host_atom_angstrom": {"within 5 Å": 0.3, "beyond": 0.17}, "included_correction_for_periodic_images_eV": 0.0, "near_atoms_angstrom": {"Mg276": [0.0, 0.0, 0.0], "N132": [-1.8, -0.54, -0.67], "N135": [0.45, 1.86, -0.62], "N134": [1.44, -1.29, -0.6], "O175": [-0.68, 0.87, 2.71], "Ga147": [-3.06, 0.79, -0.13], "Ga120": [0.47, 1.79, -2.57], "Ga117": [-1.73, -0.52, -2.61], "Ga119": [1.39, -1.26, -2.57], "Ga146": [-2.17, -2.33, -0.14], "Ga136": [2.18, 2.33, 0.0], "N105": [0.05, 0.0, -3.22], "Ga149": [0.96, -3.07, -0.16], "Ga144": [-0.88, 3.12, -0.09], "Ga139": [3.21, -0.79, -0.07], "O162": [-2.96, 1.28, 1.59], "O198": [1.62, -0.26, 3.2]}}], "charges_tried_and_not_held_with_the_passivant": {"r²SCAN": {"+2": "a hole lay in the stack's own filled states, wholly or in part", "+1": "a hole lay in the stack's own filled states, wholly or in part"}}, "run_times": ["r²SCAN relaxation in our DFT code, 5 runs (274 to 275 atoms): 86 to 180 s each on 16 vCPUs (AMD EPYC).", "search of the defect's forms with the learned potential PET-MAD, 2 runs (274 atoms): 142 to 211 s each on 16 vCPUs (AMD EPYC).", "r²SCAN single point with a search for lower states in our DFT code, 4 runs (274 to 275 atoms): 134 to 217 s each on 16 vCPUs (AMD EPYC).", "r²SCAN rough single points on the proposed forms in our DFT code, 4 runs (274 atoms): 28 to 206 s each on 16 vCPUs (AMD EPYC, Intel Xeon).", "HSE06 relaxation in our DFT code (275 atoms): 426 s on 16 vCPUs (AMD EPYC).", "HSE06 single point with a search for lower states in our DFT code, 4 runs (274 to 275 atoms): 37 to 43 s each on one H200.", "HSE06 relaxation in our DFT code, 3 runs (274 atoms): 17 to 25 s each on one H200.", "HISS single point with a search for lower states in our DFT code, 2 runs (274 atoms): 55 to 69 s each on one H200.", "HISS single point with a search for lower states in our DFT code, 3 runs (274 to 275 atoms): 57 to 75 s each on one H100.", "TASK single point with a search for lower states in our DFT code, 4 runs (274 to 275 atoms): 131 to 207 s each on 16 vCPUs (AMD EPYC).", "r²SCAN relaxation in our DFT code, 9 runs (274 atoms): 14 to 24 s each on one H100.", "r²SCAN single point with a search for lower states in our DFT code (274 atoms): 13 s on one H100.", "HSE06 relaxation in our DFT code (274 atoms): 17 s on one H100.", "HSE06 single point with a search for lower states in our DFT code (274 atoms): 42 s on one H100."]}